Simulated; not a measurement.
{"formula": "Y4GeO8", "space_group": "Pnma", "property": "large polarons", "method": {"name": "r²SCAN, by Fröhlich's model and Feynman's solution of it, from the band masses, the Born charges and the vibrations at Γ", "program": "dft", "known_error": "In our tests on six simple semiconductors and halides, the electrons' coupling lay within 20% of the value that follows from measurements in five (listed by Devreese, arXiv:cond-mat/0004497) and was half of it in CuCl (whose measured phonon we took from memory), and holes, edges of d or f bands and compounds of Pb, Bi or Po weren't tested."}, "notes": ["Masses are in electron masses, at the polar phonons' energy from each band edge, and α is the Fröhlich coupling. The model leaves out short-range forces, which can trap a carrier whatever its α.", "Here k is in the reciprocal vectors of the cell that is given.", "The remaining notes are on the crystal's structure and ground state.", "The gap in r²SCAN is typically 20 to 30% too narrow, by our tests."], "caution": "Some of these results are doubtful; see the notes after them.", "structure": {"cell": {"a": 18.201, "b": 7.098, "c": 5.438}, "sites": [["Y", "4c", 0.0202, 0.25, 0.0251], ["Y", "4c", 0.2157, 0.25, 0.0289], ["Y", "8d", 0.0975, 0.0067, 0.531], ["Ge", "4c", 0.3205, 0.25, 0.491], ["O", "4c", 0.1215, 0.25, 0.2767], ["O", "4c", 0.1214, 0.25, 0.7764], ["O", "4c", 0.3356, 0.25, 0.8132], ["O", "4c", 0.4016, 0.25, 0.3114], ["O", "8d", 0.0095, 0.5258, 0.2575], ["O", "8d", 0.2261, 0.5557, 0.8645]], "relaxed_in": "r²SCAN", "starting_structure": "a guess, made by putting other elements into another crystal's structure, and relaxing or resizing it with learned potentials"}, "values": {"electron_frohlich_coupling": 2.13, "electron_polaron_binding_meV": 138, "electron_polaron_mass_m_e": 0.81, "hole_frohlich_coupling": 5.81, "hole_polaron_binding_meV": null, "hole_polaron_mass_m_e": null, "mean_longitudinal_polar_phonon_meV": 63}, "ground_state": {"method": "r²SCAN", "program": "dft", "energy_above_hull_meV_per_atom": 0, "magnetic_order": "none"}, "notes_on_the_results": {"notes": ["ε∞ is 3.76 and ε₀ is 13.3, and 1/ε∞ − 1/ε₀, as a mean over directions, is 0.191. The longitudinal polar modes that screen most lie between 33 and 94 meV.", "Electrons, at Γ: the conductivity mass is 0.54, and α uses ⟨√m⟩² = 0.54. Summed over the polar modes, α is 2.13, and with a mean phonon of 63 meV the length √(ħ/2mω) is 10.6 Å. The polaron is bound by 138 meV, and its mass is 0.81.", "Holes, at a point near k = (0, 0.2, 0): the conductivity mass is 1.9, and α uses ⟨√m⟩² = 4.0, over 2 bands. Summed over the polar modes, α is 5.81, and with a mean phonon of 63 meV the length √(ħ/2mω) is 3.9 Å. The polaron is bound by 408 meV, and its mass is 270. With the band's anisotropy, the coupling is taken to add to the polaron's mass as α = 10.45 would in a round band. The bands' mixing, which is left out, would make the polaron heavier. By direction and band, the masses run from about 0.65 to 29 or more, so one mass stands for them only roughly. The polaron's binding and mass count as no value, since so strongly coupled a carrier may well trap itself and hop, which a large polaron's model doesn't describe."]}, "run_times": {"this_property": ["r²SCAN DFPT Γ-point phonons, permittivity and Born charges with their ground state (52 atoms, 16 k-points, further k-points of its own for the field's response): 5.3 min on 16 vCPUs (Intel Xeon).", "r²SCAN single point with band energies, 2 runs (52 atoms, 16 k-points): 72 s (bands at 56 k-points) and 2.1 min (bands at 98 k-points) on 16 vCPUs (Intel Xeon).", "Together these used 2.3 vCPU-hours."]}}